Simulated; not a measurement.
{"formula": "CaYAuZn", "space_group": "F-43m", "property": "relaxed structure and formation energy", "method": {"name": "r²SCAN", "program": "our DFT code", "known_error": "On alloys and other crystals with few anions or none in our tests, it missed measured formation enthalpies by 0.05 eV per atom and volumes by 1.5% on average. Its competing phases and elements may have used any of our builds. Put on one zero, their energies agreed within 0.13 meV per atom in nine of ten, but about one magnetic run in fifty ended in another state."}, "notes": ["A learned potential took the relaxation's first steps, and DFT finished it. No distortion of lower symmetry was looked for, except any that an order of spins or orbitals brings, so the crystal may be unstable against one.", "The values with spin–orbit coupling rest on a further run, with no atom moved. All the others leave it out. In our tests on six compounds, our DFT code and VASP differed by 0.01 eV per atom on average in the coupling's effect on the formation energy.", "The hull is built from a list of measured and predicted phases of these elements, in the same method. Most of those were relaxed by a learned potential and then loosely by DFT, which in a few left the potential's cell as it was.", "In our tests the cohesive energies of 22 transition metals missed by 0.4 eV per atom on average, and a compound carries its elements' errors in proportion.", "The states at the Fermi level are averaged over about 0.1 eV.", "Our list of phases has no other structure of this formula, so none was compared."], "structure": {"cell": {"a": 7.164}, "sites": [["Ca", "4a", 0, 0, 0], ["Y", "4b", 0.5, 0.5, 0.5], ["Au", "4c", 0.25, 0.25, 0.25], ["Zn", "4d", 0.75, 0.75, 0.75]], "relaxed_in": "r²SCAN", "before_relaxation": {"source": "a calculated one from the Open Quantum Materials Database", "space_group": "F-43m", "cell": {"a": 7.208}, "sites": [["Ca", "4a", 0, 0, 0], ["Y", "4b", 0.5, 0.5, 0.5], ["Au", "4c", 0.25, 0.25, 0.25], ["Zn", "4d", 0.75, 0.75, 0.75]]}}, "values": {"formation_energy_eV_per_atom": -0.584, "energy_above_hull_meV_per_atom": 68, "cohesive_energy_eV_per_atom": 3.36, "band_gap_eV": 0.0, "states_at_fermi_level_per_eV_per_atom": 0.58, "unenhanced_sommerfeld_coefficient_mJ_per_K2_per_mol_of_atoms": 1.36, "density_g_per_cm3": 7.07, "volume_Å3_per_atom": 22.98, "magnetic_order": "none", "formation_energy_with_spin_orbit_eV_per_atom": -0.598, "band_gap_with_spin_orbit_eV": 0.0, "states_at_fermi_level_with_spin_orbit_per_eV_per_atom": 0.57, "dimensions_of_bonding": 3, "is_polar": false, "nearest_neighbours_Å": {"Ca–Au": 3.1, "Ca–Zn": 3.1, "Y–Au": 3.1}, "neighbours": {"Ca": "4 Au at 3.10 Å, 4 Zn at 3.10 Å and 6 Y at 3.58 Å", "Y": "4 Au at 3.10 Å, 4 Zn at 3.10 Å and 6 Ca at 3.58 Å", "Au": "4 Ca at 3.10 Å and 4 Y at 3.10 Å", "Zn": "4 Ca at 3.10 Å and 4 Y at 3.10 Å"}, "shortest_distances_of_other_pairs_Å": {"Au–Zn": 3.58}, "lowest_mixture_of_other_formulas": [{"formula": "YZn2", "space_group": "Imma", "share_of_atoms": 0.375, "formation_energy_eV_per_atom": -0.453, "structure_is_by_analogy": true}, {"formula": "YAu", "space_group": "Cmcm", "share_of_atoms": 0.25, "formation_energy_eV_per_atom": -0.957, "structure_is_from": "the Materials Project"}, {"formula": "Ca5Au3", "space_group": "I4/mcm", "share_of_atoms": 0.2, "formation_energy_eV_per_atom": -0.71, "structure_is_from": "the Materials Project"}, {"formula": "Ca5Au2", "space_group": "C2/c", "share_of_atoms": 0.175, "formation_energy_eV_per_atom": -0.573, "structure_is_from": "the Materials Project"}], "energy_above_that_mixture_meV_per_atom": 68}, "notes_on_the_results": {"notes": ["The formation energy is relative to fcc Ca, hcp Y (ferromagnetic in r²SCAN, unlike the real metal; the moments lower that metal by about 40 meV per Y atom), fcc Au and hcp Zn.", "No lower state came from starting with parallel or opposed spins."]}, "run_times": {"relaxation_and_ground_state": ["The learned potential PET-MAD, first guess at the structure, which DFT may not use (4 atoms): 12 s on 4 vCPUs (Intel Xeon).", "Our DFT code, r²SCAN single point, 9 runs: from 4 s (4 atoms, 7×7×7 k-mesh, light settings) to 21 s (8 atoms, 256 k-points, spin-polarised, light settings) on 4 vCPUs (AMD EPYC), summing to 74 s.", "Our DFT code, r²SCAN relaxation, 2 runs (4 atoms, 4 steps): 6 s (432 k-points) and 13 s (13×13×13 k-mesh) on 4 vCPUs (AMD EPYC).", "Our DFT code, r²SCAN single point with band energies (4 atoms, 8×8×8 k-mesh, bands at 96 k-points): 9 s on 4 vCPUs (AMD EPYC).", "Our DFT code, r²SCAN single point with density of states (4 atoms, 12×12×12 k-mesh): 11 s on 4 vCPUs (AMD EPYC).", "Our DFT code, r²SCAN+SOC single point with density of states (4 atoms, 12×12×12 k-mesh): 11 s on 16 vCPUs (AMD EPYC).", "Together these used 11 vCPU-minutes."]}}